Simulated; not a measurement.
{"reaction": "[ZnClBr]2 → 2 ZnClBr", "what": "Splitting the dimer of bromochlorozinc, in the gas", "about": "Each species is calculated as one uncharged molecule in vacuum, in its lowest form found, whatever its form in a real solid, liquid or vapour. Molecules are chosen to fill series, and some have never been made.", "series": ["Splitting the dimer of ZnBrZ, in the gas", "Splitting the dimer of ZnClZ, in the gas"], "method": {"program": "The DFT code, in Gaussian basis sets, with all electrons and scalar relativity (X2C).", "structures": "Shapes, conformers and spins were searched with the learned potential OrbMol-v2. The lowest few of each spin were then relaxed in PBE0-D3(BJ), which also gave the harmonic vibrations. That used x2c-TZVPPall on C and H, and the energies' basis on other atoms.", "energies": "Single points on those structures, each with a search for lower electronic states, in x2c-TZVPPall (quadruple zeta from K on) with added diffuse functions, and with no counterpoise correction. Open shells are unrestricted, and so is a singlet where that lowers it. Each species has the spin that is lowest in ωB97M-V, which is the main method. ωB97M(2) is a double hybrid.", "CCSD(T)": "On restricted Hartree–Fock orbitals, in x2c-TZVPPall, plus MP2's change on going to x2c-QZVPPall with added diffuse functions. Hf to Hg instead have cc-pwCVTZ-PP and cc-pwCVQZ-PP, with core potentials. The valence is correlated, with any shells just under it, and the rest is frozen. It isn't extrapolated to a complete basis.", "thermal_terms": "An ideal gas at 1 bar, of rigid rotors with PBE0-D3(BJ)'s unscaled harmonic vibrations. The entropy of modes under about 100 cm⁻¹ is damped by Grimme's formula. Only one conformer counts, so entropies and free energies of floppy molecules are rough. All the methods share these terms, and the spin–orbit shift.", "charges_and_bond_orders": "Intrinsic charges and spin populations come from the DFT code's own form of intrinsic atomic orbitals, and bond orders are Wiberg–Mayer indices in similar orbitals.", "spin_orbit_coupling": "Only degenerate radicals' first-order lowering is counted, from their PBE0 orbitals, or for a free atom from the DFT code's built-in PBE atom."}, "check_against_measurements": "This reaction counts as unchecked, as the check had too few cases like it. On 20 measured enthalpies of splitting dimers (halides of Li, Na, K, Al, Ga, In, Sn and Fe, and Al2Me6), ωB97M-V is off by a mean of 5 kJ/mol (3.1%), and passes the marks that were set beforehand.", "check_of_the_search": "Of 139 random reactions that were searched again, with 2.5 times the effort and other random starts, 0 of 263 species and 2 of 32 saddles came out over 4 kJ/mol lower. The largest fall in a barrier was 41 kJ/mol (13%). The reaction enthalpies moved by a mean of 0.1 kJ/mol (0.04%). That leaves out 1 whose repeat hadn't ended.", "products_less_reactants": {"enthalpy_at_298_K_kJ_per_mol": {"ωB97M-V": 86.7, "PBE0-D3(BJ)": 89.2, "r²SCAN-D4": 92.1, "ωB97M(2)": 86.4, "CCSD(T)": 90.6}, "agreement": "The 5 values agree on its sign. They span 6 kJ/mol, or 7% of ωB97M-V's.", "its_parts_kJ_per_mol": {"ωB97M-V electronic energy": 88.9, "spin–orbit shift": 0.0, "PBE0-D3(BJ) zero-point energy": -1.6, "heating to 298 K": -0.6}, "PBE0-D3(BJ)_entropy_at_298_K_J_per_mol_K": 147, "ωB97M-V_Gibbs_energy_at_1_bar_kJ_per_mol": {"298 K": 43, "500 K": 11, "700 K": -21}, "D3(BJ)_dispersion's_part_of_PBE0's_value_kJ_per_mol": 13.3}, "ceilings_on_the_rate": {"method": "A rough ceiling, as no path was searched: the equilibrium constant, times the rate at which the two products would rejoin if every collision of hard spheres 5 Å across did so, and at most kT/h. A barrier to rejoining, a change of spin or the need to line up makes the real rate lower, perhaps by powers of ten. It's the forward rate alone, in the high-pressure limit, so a small molecule at a reactor's pressure can be far slower, and a surface far faster. The rates aren't checked against measurements, and an error of 10 kJ/mol changes one 8-fold at 300 °C. The methods share their entropies, whose error can be tenfold too, and isn't in the spread.", "200 °C": {"log10_of_the_rate_per_s": {"ωB97M-V": 7.6, "PBE0-D3(BJ)": 7.3, "r²SCAN-D4": 7.0, "ωB97M(2)": 7.7, "CCSD(T)": 7.2}, "spread_across_methods_in_powers_of_ten": 0.6, "in_ωB97M-V": {"set_by": "the products' parting", "ΔH_kJ_per_mol": 85, "log10_of_the_prefactor_of_exp(−ΔH/RT)_per_s": 17.0}}, "300 °C": {"log10_of_the_rate_per_s": {"ωB97M-V": 9.3, "PBE0-D3(BJ)": 9.1, "r²SCAN-D4": 8.8, "ωB97M(2)": 9.3, "CCSD(T)": 9.0}, "spread_across_methods_in_powers_of_ten": 0.5, "in_ωB97M-V": {"set_by": "the products' parting", "ΔH_kJ_per_mol": 84, "log10_of_the_prefactor_of_exp(−ΔH/RT)_per_s": 17.0}}, "400 °C": {"log10_of_the_rate_per_s": {"ωB97M-V": 10.5, "PBE0-D3(BJ)": 10.3, "r²SCAN-D4": 10.1, "ωB97M(2)": 10.5, "CCSD(T)": 10.2}, "spread_across_methods_in_powers_of_ten": 0.4, "in_ωB97M-V": {"set_by": "the products' parting", "ΔH_kJ_per_mol": 83, "log10_of_the_prefactor_of_exp(−ΔH/RT)_per_s": 17.0}}}, "species": [{"species": "[ZnClBr]2", "name": "bromochlorozinc dimer", "formula": "Br2Cl2Zn2", "spin": "singlet", "starts_relaxed": {"by the learned potential": 48, "by DFT, until clearly higher": 5}, "in_PBE0-D3(BJ)": {"bonds_to_the_centre": [{"ligand": "Cl", "count": 2, "binds": "bridging", "distances_Å": {"Zn–Cl": [2.281, 2.282]}, "sum_of_those_bonds'_orders": 0.51, "ligand's_intrinsic_charge_e": -0.68}, {"ligand": "Br", "count": 2, "distances_Å": {"Zn–Br": 2.224}, "bond_order": 0.55, "relaxed_force_constant_N_per_m": 215, "ligand's_intrinsic_charge_e": -0.65}], "angles_degrees": {"Br–Zn–Cl": [133], "Cl–Zn–Cl": [94]}, "distance_between_the_centres_Å": 3.112, "bond_order_between_the_centres": 0.0, "centre's_charge_e": {"intrinsic": 1.33, "Bader": 1.09}, "dipole_moment_D": 0.01, "highest_filled_level_eV": -8.38, "orbital_gap_eV": 6.44, "zero_point_energy_kJ_per_mol": 12.9, "entropy_at_298_K_J_per_mol_K": 433, "strongest_harmonic_infrared_bands_[cm⁻¹,km/mol]": [[118, 10], [235, 11], [293, 58], [345, 166]], "atoms_Å": "Zn 0.000 0.000 0.000; Cl -0.722 0.273 -2.146; Br 0.104 1.363 1.755; Zn -0.149 -1.915 -2.449; Cl 0.576 -2.188 -0.303; Br -0.260 -3.281 -4.201"}}, {"species": "ZnClBr", "name": "bromochlorozinc", "formula": "BrClZn", "spin": "singlet", "starts_relaxed": {"by the learned potential": 8, "by DFT, until clearly higher": 3}, "in_PBE0-D3(BJ)": {"bonds_to_the_centre": [{"ligand": "Cl", "count": 1, "distances_Å": {"Zn–Cl": 2.071}, "bond_order": 0.5, "relaxed_force_constant_N_per_m": 268, "ligand's_intrinsic_charge_e": -0.68}, {"ligand": "Br", "count": 1, "distances_Å": {"Zn–Br": 2.198}, "bond_order": 0.56, "relaxed_force_constant_N_per_m": 234, "ligand's_intrinsic_charge_e": -0.63}], "angles_degrees": {"Br–Zn–Cl": [180]}, "centre's_charge_e": {"intrinsic": 1.3, "Bader": 1.04}, "dipole_moment_D": 0.35, "highest_filled_level_eV": -8.74, "orbital_gap_eV": 6.99, "zero_point_energy_kJ_per_mol": 5.7, "entropy_at_298_K_J_per_mol_K": 290, "strongest_harmonic_infrared_bands_[cm⁻¹,km/mol]": [[277, 2], [480, 66]], "atoms_Å": "Zn 0.000 0.000 0.000; Cl 1.937 -0.175 0.712; Br -2.056 0.188 -0.754"}}], "notes_on_the_results": {"remarks": ["The dimer is bridged by 2 Cl."]}, "run_times": ["search over shapes, conformers and spins, with the learned potential OrbMol-v2, 2 runs (3 to 6 atoms): 11 to 40 s each on 4 vCPUs (AMD EPYC).", "PBE0-D3(BJ) relaxations and vibrations, in the DFT code (6 atoms): 527 s on 8 vCPUs (AMD EPYC).", "single points in four functionals, with PBE0's charges and bond orders, in the DFT code (6 atoms): 131 s on 8 vCPUs (AMD EPYC).", "PBE0-D3(BJ) relaxations and vibrations, in the DFT code (3 atoms): 131 s on 4 vCPUs (AMD EPYC).", "single points in four functionals, with PBE0's charges and bond orders, in the DFT code (3 atoms): 38 s on 4 vCPUs (AMD EPYC).", "CCSD(T) in a triple-zeta basis, and MP2 in a quadruple-zeta one, in the DFT code (6 atoms): 177 s on 16 vCPUs (AMD EPYC).", "CCSD(T) in a triple-zeta basis, and MP2 in a quadruple-zeta one, in the DFT code (3 atoms): 15 s on 8 vCPUs (AMD EPYC)."]}